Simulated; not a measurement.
{"formula": "HfP2S6", "space_group": "Fdd2", "property": "point defect", "of": {"defect": "P vacancy"}, "method": {"name": "HSE06 supercell at one k-point, with the atoms held where r²SCAN+rVV10 left them after a search in PBEsol, and corrected for its size", "program": "VASP 6.6.1, with our DFT code for the band gap and the permittivities, and pydefect 0.10.1 for the correction", "known_error": "This sort of defect wasn't checked systematically, but donors' levels deeper than 0.1 eV were 0.3 eV from measured ones on average, and anion vacancies' 0.5 eV."}, "notes": ["Charges from +3 to −1 were calculated, in a supercell of 54 atoms whose images lie 11.4 Å apart. There, at one mean-value k-point, away from Γ, VASP relaxed 16 defect structures with PBEsol, and then, with r²SCAN+rVV10, the best at each charge that the defect held. A relaxation stops, often at its first step in the second functional, once it is predicted to gain under 4 meV more in the first or 8 meV in the second, and that gain is counted. One that runs out of steps may have up to 50 meV left. The size correction (after Kumagai and Oba) uses a static permittivity of 5.4 to 10.0 by axis.", "VASP then ran HSE06 on three of the defect's structures and on the perfect cell, with the atoms held. Those are the states that were stable in r²SCAN or might become so, and the hybrid hasn't tested any other charge. The valence-band top is the perfect cell's highest level, moved by r²SCAN's step from its k-point to the true top, and the gap of 3.2 eV is HSE06's by our DFT code. These values leave out spin–orbit coupling, which hardly changes the ground state's gap.", "The remaining notes are on the crystal's structure and ground state.", "The gap in r²SCAN+rVV10 is typically 20 to 30% too narrow, by our tests."], "caution": "Some of these results are doubtful; see the notes after them.", "structure": {"cell": {"a": 7.678, "b": 11.352, "c": 21.563}, "sites": [["Hf", "8a", 0, 0, 0], ["P", "16b", 0.1121, 0.0615, 0.1615], ["S", "16b", 0.0137, 0.2226, 0.9858], ["S", "16b", 0.0091, 0.2254, 0.1694], ["S", "16b", 0.012, 0.2726, 0.331]], "relaxed_in": "r²SCAN+rVV10", "starting_structure": "a calculated one from the Materials Project"}, "values": {"host_band_gap_eV": 3.25, "stable_charges": [1, 0, -1], "transition_levels": [{"charges": "+1/0", "above_valence_band_eV": 1.33, "below_conduction_band_eV": 1.92}, {"charges": "0/-1", "above_valence_band_eV": 1.74, "below_conduction_band_eV": 1.51}]}, "ground_state": {"method": "r²SCAN+rVV10", "program": "our DFT code", "energy_above_hull_meV_per_atom": 0, "magnetic_order": "none"}, "notes_on_the_results": {"notes": ["As the Fermi level rises through the gap, the defect's charge goes from +1 to 0, then −1. (+1/0) lies 1.33 eV above the valence-band top and 1.92 eV below the conduction-band bottom. (0/−1) lies 1.74 eV above the valence-band top and 1.51 eV below the conduction-band bottom.", "Counting from the valence-band top, the study from r²SCAN+rVV10's energies, in the same gap, has (+1/0) at 1.38 eV; (0/−1) at 1.71 eV.", "At a charge of +1, one S atom nearby moves 1.8 Å, into the empty site, and then has 2 S at 2.03 Å and 1 P at 2.30 Å. At a charge of 0, with one unpaired electron and 86% of the atoms' spin on two S, one S atom nearby moves 1.4 Å, and then has 1 S at 1.99 Å, while 4 other S atoms move 0.8 to 1.3 Å. At a charge of −1, one S atom nearby moves 1.2 Å towards the site, and then has 1 P at 2.04 Å and 1 Hf at 2.45 Å, while 3 other S atoms move 0.7 to 0.9 Å.", "At a charge of +1 it has in effect become S on P's site beside a vacancy of S. No barrier to that change was calculated, so a plain vacancy may persist, with other levels. Only the nearest neighbours are listed, so longer bonds may be left out.", "HSE06 often makes so wide a gap too narrow, by a few tenths of an eV or, in the widest, by over 2 eV, so levels may lie further from one edge or both than is given, and one just inside the true gap may be missed.", "Another form of this crystal is 4 meV per atom lower, so this one may be unstable to a distortion that this supercell can't hold."]}, "run_times": {"this_property": ["Our DFT code, r²SCAN single point, 2 runs (18 atoms): 12 s (24 k-points) and 31 s (96 k-points) on 4 vCPUs (AMD EPYC).", "Our DFT code, r²SCAN single point with band energies, 2 runs (18 atoms, 24 k-points): 13 s (bands at 31 k-points) and 16 s (bands at 54 k-points) on 16 vCPUs (AMD EPYC).", "Our DFT code, r²SCAN single point with band energies, 2 runs (18 atoms): 20 s (24 k-points, bands at 10 k-points) and 27 s (63 k-points, bands at 4 k-points) on 4 vCPUs (AMD EPYC).", "Our DFT code, HSE06 single point with band energies (18 atoms, 24 k-points, bands at 4 k-points): 3.0 min on 16 vCPUs (AMD EPYC).", "Our DFT code, r²SCAN DFPT Γ-point phonons, permittivity and Born charges with their ground state (18 atoms, 32 k-points, further k-points of its own for the field's response): 75 s on 16 vCPUs (AMD EPYC).", "pydefect, finite-size charge corrections, 19 runs: 2 to 4 s each on 4 vCPUs, summing to 45 s.", "Its runs, timed or not, include those on the perfect crystal, and the semilocal search for the defect's structures."]}}